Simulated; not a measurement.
{"formula": "ScHf2Co9", "space_group": "R-3m", "property": "Bader charges", "method": {"name": "r²SCAN, with Bader's analysis of the density", "program": "our DFT code", "known_error": "In our tests on over 100 crystals, our DFT code's and VASP's mean charges of an element differed by 0.01 e in the median, and by about 0.3 e at most, in perchlorates, where our DFT code's match a calculation with all the electrons."}, "notes": ["Sites are numbered by element in the order of the structure's list, and are given only where an element's atoms differ by 0.05 e or more.", "A Bader charge is not an oxidation state: in a salt it's usually smaller, and in an alloy it also counts how the atoms share the space.", "Our own script averages the atoms' charges, and gives any maximum of the density on a bond between two like atoms of a non-metal or metalloid to those atoms.", "Electrons between the atoms, as in an electride, count as an atom's unless the density has a maximum there.", "The values leave out spin–orbit coupling.", "The remaining notes are on the crystal's structure and ground state.", "r²SCAN puts the magnetic metals Cr, Fe and Co too low in energy beside many of their compounds, so one that has been made can seem unstable, most of all where that element is among its competing phases.", "r²SCAN can give a metal moments that are too large, or that the real one lacks, and can choose the wrong order."], "structure": {"cell": {"a": 4.821, "c": 23.574}, "sites": [["Sc", "3a", 0, 0, 0], ["Hf", "6c", 0, 0, 0.1403], ["Co", "3b", 0, 0, 0.5], ["Co", "6c", 0, 0, 0.332], ["Co", "18h", 0.167, 0.833, 0.2496]], "relaxed_in": "r²SCAN", "starting_structure": "a calculated one from the Alexandria database"}, "values": {"mean_charges_e": {"Sc": 1.6, "Hf": 1.47, "Co": -0.5}, "charges_of_unlike_sites_e": {"Co1": -0.61, "Co2": -0.35, "Co3": -0.54}, "mean_basin_volumes_Å3": {"Sc": 10.7, "Hf": 13.6, "Co": 13.4}}, "ground_state": {"method": "r²SCAN", "program": "our DFT code", "energy_above_hull_meV_per_atom": 44, "magnetic_order": "ferromagnetic"}, "run_times": {"this_property": ["Our DFT code, r²SCAN single point with Bader charges (12 atoms, 500 k-points, spin-polarised): 39 s on 16 vCPUs (AMD EPYC)."]}}